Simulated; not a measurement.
{"formula": "Sr2AgCuSe2F2", "space_group": "P-4m2", "property": "spin–orbit splittings at the band edges", "method": {"name": "r²SCAN with spin–orbit coupling", "program": "dft", "known_error": "In our tests on 11 semiconductors with no atom heavier than tellurium, r²SCAN's split-off energies were typically 5% under the measured ones (in Carrier and Wei, arXiv:cond-mat/0403409), while its gaps are usually too narrow, and its spin splittings have had only one test against measurement (Sakano et al., arXiv:1205.3005)."}, "notes": ["The bands, and so the gap, were made self-consistent with spin–orbit coupling, with no atom moved.", "The remaining notes are on the crystal's structure and ground state.", "r²SCAN puts Cu's and Ag's filled d levels too high, so such a compound's gap is typically 0.6 to 1.1 eV too narrow, and can close."], "structure": {"cell": {"a": 4.11, "c": 9.107}, "sites": [["Ag", "1a", 0, 0, 0], ["Sr", "2g", 0, 0.5, 0.3463], ["Cu", "1b", 0.5, 0.5, 0], ["Se", "2g", 0, 0.5, 0.815], ["F", "1c", 0.5, 0.5, 0.5], ["F", "1d", 0, 0, 0.5]], "relaxed_in": "r²SCAN", "starting_structure": "a calculated one from the Open Quantum Materials Database"}, "values": {"r²SCAN_gap_without_the_coupling_eV": 1.53, "r²SCAN_gap_with_the_coupling_eV": 1.47, "valence_top_at": "Γ", "conduction_bottom_at": "Γ", "valence_spin_splitting_meV": 0, "valence_spin_splitting_coefficient_α_eV_Å": "under 0.05", "conduction_spin_splitting_meV": 0, "conduction_spin_splitting_coefficient_α_eV_Å": "under 0.05"}, "ground_state": {"method": "r²SCAN", "program": "dft", "energy_above_hull_meV_per_atom": 29, "magnetic_order": "none"}, "notes_on_the_results": {"notes": ["Without the coupling, neither edge is a threefold level that lies clear of the other bands, so no split-off energy is given.", "Spins at the valence edge: the band's two branches lie within 1 meV of each other. Near Γ they have no splitting that is linear in k, or one with a coefficient under 0.05 eV Å. The fit gives about 0.019, which is too small to be resolved here.", "Spins at the conduction edge: the band's two branches lie within 1 meV of each other. Near Γ they have no splitting that is linear in k, or one with a coefficient under 0.05 eV Å. The fit gives about 0.006, which is too small to be resolved here."]}, "run_times": {"this_property": ["r²SCAN+SOC single point with band energies (8 atoms, 64 k-points, with a search for the band edges over many further k-points): 26 s on 16 vCPUs (AMD EPYC)."]}}